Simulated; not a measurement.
{"formula": "ScZr7", "space_group": "Immm", "property": "relaxed structure and formation energy", "method": {"name": "r²SCAN", "program": "dft", "known_error": "On alloys and other crystals with few anions or none in our tests, it missed measured formation enthalpies by 0.05 eV per atom and volumes by 1.5% on average. Its competing phases and elements may have used any of our builds. Put on one zero, their energies agreed within 0.13 meV per atom in nine of ten, but about one magnetic run in fifty ended in another state."}, "notes": ["A learned potential took the relaxation's first steps, and DFT finished it. No distortion of lower symmetry was looked for, except any that an order of spins or orbitals brings, so the crystal may be unstable against one.", "The hull is built from a list of measured and predicted phases of these elements, in the same method. Most of those were relaxed by a learned potential and then loosely by DFT, which in a few left the potential's cell as it was.", "In our tests the cohesive energies of 22 transition metals missed by 0.4 eV per atom on average, and a compound carries its elements' errors in proportion.", "The states at the Fermi level are averaged over about 0.1 eV.", "A label such as Zr1 counts that element's sites, in the structure's order.", "The formation energy is relative to hcp Sc (ferromagnetic in r²SCAN, unlike the real metal; the moments lower that metal by about 40 meV per Sc atom) and ω-Zr (lower in r²SCAN than its usual form).", "Our list of phases has no other structure of this formula, so none was compared."], "structure": {"cell": {"a": 3.17, "b": 9.91, "c": 11.972}, "sites": [["Sc", "2a", 0, 0, 0], ["Zr", "2d", 0.5, 0, 0.5], ["Zr", "4j", 0.5, 0, 0.2465], ["Zr", "8l", 0, 0.2355, 0.3706]], "relaxed_in": "r²SCAN", "before_relaxation": {"source": "a calculated one from the Alexandria database", "space_group": "Immm", "cell": {"a": 3.164, "b": 9.917, "c": 11.953}, "sites": [["Sc", "2a", 0, 0, 0], ["Zr", "2d", 0.5, 0, 0.5], ["Zr", "4j", 0.5, 0, 0.2459], ["Zr", "8l", 0, 0.2355, 0.3707]]}}, "values": {"formation_energy_eV_per_atom": 0.006, "energy_above_hull_meV_per_atom": 25, "cohesive_energy_eV_per_atom": 5.48, "band_gap_eV": 0.0, "states_at_fermi_level_per_eV_per_atom": 0.55, "unenhanced_sommerfeld_coefficient_mJ_per_K2_per_mol_of_atoms": 1.31, "density_g_per_cm3": 6.04, "volume_Å3_per_atom": 23.5, "magnetic_order": "none", "dimensions_of_bonding": 3, "is_polar": false, "nearest_neighbours_Å": {"Zr–Zr": 2.97, "Sc–Sc": 3.17}, "neighbours": {"Sc": "2 Sc at 3.17 Å and 12 Zr (4 at 3.35 and 8 at 3.43 Å)", "Zr1": "12 Zr (2 at 3.04, 2 at 3.17 and 8 at 3.22 Å) [cuboctahedron]", "Zr2": "9 Zr at 2.97 to 3.19 Å and 2 Sc at 3.35 Å", "Zr3": "10 Zr at 2.97 to 3.31 Å and 2 Sc at 3.43 Å [anticuboctahedron]"}, "lowest_mixture_of_other_formulas": [{"formula": "ScZr8", "space_group": "P6/mmm", "share_of_atoms": 0.984, "formation_energy_eV_per_atom": -0.02, "structure_is_by_analogy": true}, {"formula": "Sc", "share_of_atoms": 0.016}], "energy_above_that_mixture_meV_per_atom": 25}, "notes_on_the_results": {"notes": ["The relaxed crystal is itself among the listed phases, one from Alexandria.", "No lower state came from starting with parallel spins."]}, "run_times": {"relaxation_and_ground_state": ["The learned potential PET-MAD, first guess at the structure, which DFT may not use (8 atoms): 28 s on 4 vCPUs (Intel Xeon).", "r²SCAN single point, 5 runs (8 atoms): from 6 s (192 k-points, light settings) to 25 s (192 k-points, spin-polarised, light settings) on 4 vCPUs (Intel Xeon), summing to 79 s.", "r²SCAN relaxation (8 atoms, 192 k-points, 5 steps): 17 s on 4 vCPUs (Intel Xeon Platinum 8488C).", "r²SCAN single point with band energies (8 atoms, 240 k-points, bands at 218 k-points): 43 s on 4 vCPUs (Intel Xeon Platinum 8488C).", "Together these used 11 vCPU-minutes."]}}